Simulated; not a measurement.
{"formula": "MnCu3", "space_group": "Pm-3m", "property": "orbital make-up of the electronic states", "method": {"name": "r²SCAN, with Löwdin's projections of the states", "program": "our DFT code", "known_error": "In our tests on 61 crystals, our DFT code and VASP agreed within 0.05 eV on a centre and 1 point on a share nine times in ten, but another choice of orbitals often changes a share by 10 to 60% of itself, and typically moves a centre by 0.1 eV, or by 0.3 for an early metal's d and 0.7 for a metal's p."}, "notes": ["Our DFT code projects the states on free atoms' orbitals, made orthogonal by Löwdin's method, and our own script averages over energy, so counts and shares are approximate.", "A shell's centre is the mean energy of the middle 80% of its filled states, over all its element's atoms, and its marks are the means around their 10% and 90% points. Its count includes its share of the bonds, so a formally empty shell has one too.", "Energies are from the Fermi level, and states are counted down to −12 eV. A shell may have gaps between its marks, so its centre is a mean and needn't be a level. Weight in a distant band can pull a mark far out, and the centre too.", "Densities of states are of both spins, and are converged to about 5%, except beside narrow peaks and in dips. Those at the Fermi level are averaged over about 0.1 eV, so beside a steep edge they take in its tail.", "The remaining notes are on the crystal's structure and ground state.", "r²SCAN can give a metal moments that are too large, or that the real one lacks, and can choose the wrong order."], "caution": "Some of these results are doubtful; see the notes after them.", "values": {"filled_shells": {"Mn 3d": {"electrons_per_atom": 5.6, "centre_eV": -3.38, "lower_mark_eV": -5.1, "upper_mark_eV": -1.6}, "Cu 3d": {"electrons_per_atom": 9.8, "centre_eV": -3.2, "lower_mark_eV": -4.6, "upper_mark_eV": -2.0}}, "states_at_the_fermi_level_per_eV_per_atom": 0.45, "mean_states_per_eV_per_atom_in_ranges_from_the_fermi_level": {"−1.5 to 0 eV": 0.38, "−0.3 to 0 eV": 0.46, "0 to 0.3 eV": 0.47, "0 to 1.5 eV": 0.49}, "shares_at_the_fermi_level_percent": {"Mn 3d": 26, "Cu 3d": 21, "the rest": 53}, "states_at_the_fermi_level_per_eV_per_atom_of_its_element": {"Mn 3d": 0.47, "Cu 3d": 0.13}}, "structure": {"cell": {"a": 3.673}, "sites": [["Mn", "1a", 0, 0, 0], ["Cu", "3c", 0, 0.5, 0.5]], "relaxed_in": "r²SCAN", "starting_structure": "an ordered model of a disordered alloy, made by putting other elements into a structure from the Materials Project or the Crystallography Open Database and relaxing it with the learned potential PET-OMat"}, "ground_state": {"method": "r²SCAN", "program": "our DFT code", "energy_above_hull_meV_per_atom": 51, "magnetic_order": "antiferromagnetic"}, "notes_on_the_results": {"notes": ["Within 1.5 eV of the Fermi level the density of states, per eV and atom and averaged over about 0.1 eV, is highest (0.63) at +1.00 eV. Within 1.5 eV of the Fermi level it is lowest (0.21) at −0.85 eV.", "The rest of the states lies in shells that aren't named, such as most elements' outer s, or in no orbital, as between the atoms. At the Fermi level it is so large that the named shells are a poor description. Most metals' empty p shells aren't projected on, so their neighbours' counts and shares take in part of that weight.", "The remaining notes are on the crystal's structure and ground state.", "Another structure of this formula, one from the Materials Project in space group P6_3/mmc, lies 16 meV per atom below the crystal.", "In its magnetic order, a distortion strains the crystal by up to 1.4%, which is averaged out in the structure that is given."]}, "run_times": {"this_property": ["Our DFT code, r²SCAN single point with density of states (8 atoms, 500 k-points, 2,916-point k-mesh for the density of states, spin-polarised): 20 s on 16 vCPUs (AMD EPYC)."]}}